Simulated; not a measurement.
{"formula": "Y5Ir2Bi", "space_group": "I4/mcm", "property": "relaxed structure and formation energy", "method": {"name": "r²SCAN", "program": "our DFT code", "known_error": "On alloys and other crystals with few anions or none in our tests, it missed measured formation enthalpies by 0.05 eV per atom and volumes by 1.5% on average. Its competing phases and elements may have used any of our builds. Put on one zero, their energies agreed within 0.13 meV per atom in nine of ten, but about one magnetic run in fifty ended in another state."}, "notes": ["A learned potential took the relaxation's first steps, and DFT finished it. No distortion of lower symmetry was looked for, except any that an order of spins or orbitals brings, so the crystal may be unstable against one.", "The values with spin–orbit coupling rest on a further run, with no atom moved and the spins started along c. All the others leave it out. In our tests on six compounds, our DFT code and VASP differed by 0.01 eV per atom on average in the coupling's effect on the formation energy.", "The hull is built from a list of measured and predicted phases of these elements, in the same method. Most of those were relaxed by a learned potential and then loosely by DFT, which in a few left the potential's cell as it was.", "In our tests the cohesive energies of 22 transition metals missed by 0.4 eV per atom on average, and a compound carries its elements' errors in proportion.", "Without spin–orbit coupling, which lowers free atoms of Tl, Pb, Bi and Po, the cohesive energy is too high.", "The states at the Fermi level are averaged over about 0.1 eV.", "A label such as Y1 counts that element's sites, in the structure's order.", "The formation energy is relative to hcp Y (ferromagnetic in r²SCAN, unlike the real metal; the moments lower that metal by about 40 meV per Y atom), fcc Ir and rhombohedral Bi.", "Our list of phases has no other structure of this formula, so none was compared."], "caution": "Some of these results are doubtful; see the notes after them.", "values": {"formation_energy_eV_per_atom": -0.844, "energy_above_hull_meV_per_atom": 27, "cohesive_energy_eV_per_atom": 5.49, "band_gap_eV": 0.0, "states_at_fermi_level_per_eV_per_atom": 0.83, "unenhanced_sommerfeld_coefficient_mJ_per_K2_per_mol_of_atoms": 1.95, "density_g_per_cm3": 8.26, "volume_Å3_per_atom": 26.1, "magnetic_order": "ferromagnetic", "kind_of_order_is_decided_in_this_method": false, "net_moment_μB_per_formula_unit": 0.39, "formation_energy_with_spin_orbit_eV_per_atom": -0.831, "band_gap_with_spin_orbit_eV": 0.0, "states_at_fermi_level_with_spin_orbit_per_eV_per_atom": 0.77, "dimensions_of_bonding": 3, "is_polar": false, "nearest_neighbours_Å": {"Y–Ir": 2.87, "Y–Bi": 3.36}, "neighbours": {"Y1": "4 Ir at 2.99 Å, 8 Y at 3.44 Å and 2 Bi at 3.48 Å", "Y2": "3 Ir (1 at 2.87 and 2 at 2.94 Å), 2 Bi at 3.36 Å and 4 Y (3 at 3.44 and 1 at 3.64 Å)", "Ir": "8 Y (2 at 2.87, 4 at 2.94 and 2 at 2.99 Å) and 1 Ir at 3.09 Å", "Bi": "10 Y (8 at 3.36 and 2 at 3.48 Å)"}, "lowest_mixture_of_other_formulas": [{"formula": "Y5Ir3", "space_group": "P4/ncc", "share_of_atoms": 0.5, "formation_energy_eV_per_atom": -0.832, "structure_is_from": "the Materials Project"}, {"formula": "Y5IrBi2", "space_group": "Pnma", "share_of_atoms": 0.5, "formation_energy_eV_per_atom": -0.91, "structure_is_from": "Alexandria"}], "energy_above_that_mixture_meV_per_atom": 27}, "structure": {"cell": {"a": 7.75, "c": 13.902}, "sites": [["Y", "4c", 0, 0, 0], ["Y", "16l", 0.157, 0.657, 0.131], ["Ir", "8h", 0.3592, 0.8592, 0], ["Bi", "4a", 0, 0, 0.25]], "relaxed_in": "r²SCAN", "before_relaxation": {"source": "a calculated one from the Alexandria database", "space_group": "I4/mcm", "cell": {"a": 7.843, "c": 13.657}, "sites": [["Y", "4c", 0, 0, 0], ["Y", "16l", 0.1563, 0.6563, 0.132], ["Ir", "8h", 0.3601, 0.8601, 0], ["Bi", "4a", 0, 0, 0.25]]}}, "notes_on_the_results": {"notes": ["The magnetic order is undecided, since the lowest states are too close to rank with confidence. DFT often gives a metal weak moments that the real one lacks, so this one's may not be real."]}, "run_times": {"relaxation_and_ground_state": ["The learned potential PET-MAD, first guess at the structure, which DFT may not use (16 atoms): 11 s on 4 vCPUs (AMD EPYC).", "Our DFT code, r²SCAN single point, 5 runs (16 atoms): from 17 s (75 k-points, light settings) to 64 s (75 k-points, spin-polarised, light settings) on 4 vCPUs (Intel Xeon), summing to 4.0 min.", "Our DFT code, r²SCAN single point, 8 runs: from 8 s (16 atoms, 245 k-points) to 83 s (32 atoms, 64 k-points, spin-polarised, light settings) on 16 vCPUs (AMD EPYC), summing to 4.3 min.", "Our DFT code, r²SCAN relaxation, 2 runs (16 atoms, 5×5×5 k-mesh): 11 s (5 steps) and 59 s (spin-polarised, 8 steps) on 16 vCPUs.", "Our DFT code, r²SCAN single point with band energies (16 atoms, 245 k-points, bands at 70 k-points, spin-polarised): 57 s on 16 vCPUs (AMD EPYC).", "Our DFT code, r²SCAN single point with density of states (16 atoms, 75 k-points, 600-point k-mesh for the density of states, spin-polarised): 25 s on 16 vCPUs (AMD EPYC).", "Our DFT code, r²SCAN+SOC single point with density of states (16 atoms, 75 k-points, 600-point k-mesh for the density of states): 87 s on 16 vCPUs (AMD EPYC).", "Together these used 2.5 vCPU-hours."]}}